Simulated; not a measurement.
{"formula": "BiZr2O2", "space_group": "I4/mmm", "property": "surface energy and work function", "of": {"face": "(1 0 3)", "termination": "O, with Zr at 0.56 Å beneath it as cut"}, "method": {"name": "r²SCAN on a slab", "program": "dft", "known_error": "In our r²SCAN tests, work functions were 0.2 eV too low on average and up to 0.7 (37 faces of 16 crystals), and five elements' mean surface energies within 21% of measurement; compounds' are untested."}, "notes": ["The surface stress is rough: in our test on one face of a metal, it went from 0.8 to 1.9 N/m with the mesh and the thickness.", "The cut breaks 16.5 Zr–Zr (3.48 to 3.76 Å), 13.2 Bi–Zr (3.19 Å) and 6.6 Zr–O (2.19 Å) bonds per nm², for the two new faces together.", "The slab is bare and stoichiometric. A learned potential (PET-OMat) chose its cut and starting positions, from which r²SCAN relaxed it. A reconstruction may have been missed, and no other thickness was tried.", "The values leave out spin–orbit coupling."], "structure": {"cell": {"a": 3.762, "c": 11.509}, "sites": [["Bi", "2a", 0, 0, 0], ["Zr", "4e", 0, 0, 0.3476], ["O", "4d", 0, 0.5, 0.25]], "relaxed_in": "r²SCAN", "starting_structure": "a calculated one from the Alexandria database", "slab": {"atoms": 30, "thickness_A": 16.1, "surface_cell": {"a": 3.76, "b": 8.28, "gamma": 103.1}}}, "values": {"surface_energy_J_per_m2": 0.94, "work_function_eV": 3.52, "tensile_surface_stress_averaged_over_directions_N_per_m": 2.0, "outer_atoms_move_out_from_slab_middle_A": {"O": -0.13}}, "ground_state": {"method": "r²SCAN", "program": "dft", "energy_above_hull_meV_per_atom": 67, "magnetic_order": "none"}, "run_times": {"this_property": ["The learned potential PET-OMat, first guess at the structure, which DFT may not use (5 atoms): 9 s on 4 vCPUs (AMD EPYC).", "The learned potential PET-OMat, screening and relaxations of candidate slabs, 3 runs (at most 112 atoms): from 31 s (1 face) to 2.0 min (12 faces) on 16 vCPUs (AMD EPYC), summing to 3.1 min.", "r²SCAN relaxation in a fixed cell, 2 runs (30 atoms, 50 k-points, cell with vacuum): 36 s (6 steps) and 64 s (7 steps) on 16 vCPUs (AMD EPYC).", "r²SCAN single point, 2 runs: 34 s (30 atoms, 120 k-points, cell with vacuum) and 35 s (10 atoms, 1,440 k-points) on 16 vCPUs (AMD EPYC).", "r²SCAN single point (30 atoms, 105 k-points, cell with vacuum): 4 s on one H100 GPU.", "r²SCAN single point (5 atoms, 2,625 k-points): 27 s on 4 vCPUs (AMD EPYC 9R45).", "r²SCAN relaxation in a fixed cell, 2 runs (cell with vacuum): 42 s (20 atoms, 60 k-points, 7 steps) and 46 s (40 atoms, 30 k-points, 6 steps) on 16 vCPUs.", "r²SCAN single point, 3 runs: from 39 s (20 atoms, 135 k-points, cell with vacuum) to 2.4 min (40 atoms, 72 k-points, cell with vacuum) on 16 vCPUs (Intel Xeon), summing to 3.9 min.", "r²SCAN single point (5 atoms, 2,565 k-points): 83 s on 4 vCPUs (Intel Xeon).", "Together these used 3.1 vCPU-hours and 4 s of an H100.", "These runs were for 4 cuts of its faces together."]}}